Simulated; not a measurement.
{"formula": "ScSI", "space_group": "Pmmn", "property": "the gap in a hybrid whose share of exact exchange follows the crystal's screening", "method": {"name": "a dielectric-dependent hybrid, starting from the crystal as relaxed in r²SCAN+rVV10", "program": "dft", "run_in": "DD-r²SCANH with spin–orbit coupling", "in_general": "DD-r²SCANH is r²SCAN with a share 1/ε∞ of exact exchange at every range. Elements beyond Ni bring spin–orbit coupling, except beside some lanthanides. Zero-point motion, narrowing wide gaps by up to 1 eV, is omitted. Allowing for both, over 39 solids (Riemelmoser et al., 2026, Nat. Commun. 17, 8323) its mean error was 0.1 eV for gaps under 4.5 eV and 0.4 above. HSE06 rivals it only below 2 eV. The DFT code gives the permittivity and the levels, and our own scripts find the band edges among them.", "caveats": ["This hybrid has no fitted number, but its authors chose r²SCAN as its base by agreement with measured band gaps, and this crystal may have been among those compared."]}, "values": {"band_gap_by_DD-r²SCANH_in_eV": 2.93, "excess_of_the_least_direct_gap_over_the_band_gap_by_DD-r²SCANH_in_eV": 0.12, "electronic_permittivity_by_r²SCAN": 5.66}, "structure": {"origin_choice": 2, "cell": {"a": 3.901, "b": 5.07, "c": 8.939}, "sites": [["Sc", "2a", 0.25, 0.25, 0.1122], ["S", "2b", 0.25, 0.75, 0.0767], ["I", "2b", 0.25, 0.75, 0.6512]], "relaxed_in": "r²SCAN+rVV10", "starting_structure": "a calculated one, made by putting other elements into a structure from the Materials Project or the Crystallography Open Database and relaxing it with the learned potential PET-OMat"}, "notes_on_the_results": {"notes": ["The DFT code calculated the crystal as relaxed in r²SCAN+rVV10, with no atom moved, in the dielectric-dependent hybrid DD-r²SCANH, which here is r²SCAN with 17.7% exact exchange at every range.", "That share is the inverse of the electronic permittivity, which by perturbation theory in r²SCAN is 5.66, the mean of the principal values 4.79, 5.75 and 6.45.", "Band gap in DD-r²SCANH, with spin–orbit coupling: 2.93 eV, indirect, from Γ to a point near k = (0.25, 0, 0.5). The least direct gap is 3.04 eV, at Γ. Without the coupling the band gap is 3.09 eV. Here k is in the reciprocal axes of the conventional cell."]}, "run_times": {"this_calculation": ["r²SCAN DFPT permittivity and Born charges with their ground state (6 atoms, 80 k-points, further k-points of its own for the field's response): 65 s on 4 vCPUs (Intel Xeon).", "r²SCAN-based global hybrid single point with band energies (6 atoms, 64 k-points, bands at 5 k-points): 65 s on 16 vCPUs (Intel Xeon).", "r²SCAN+SOC single point with band energies (6 atoms, 36 k-points, with a search for the band edges over many further k-points): 10 s on 16 vCPUs (AMD EPYC).", "r²SCAN-based global hybrid+SOC single point with band energies (6 atoms, 64 k-points, bands at 1 k-point): 5.7 min on 16 vCPUs (Intel Xeon).", "Together these used 1.9 vCPU-hours."]}}